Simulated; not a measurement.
{"formula": "Cu13CrGe3S16", "space_group": "P-43n", "property": "plasma frequency and Fermi velocity", "method": {"name": "r²SCAN", "program": "The DFT code and BoltzTraP2 26.3.1", "known_error": "In our tests on 28 metals, its plasma frequencies missed the measured ones by 13% in the median and were mostly too high, most of all in the magnets Fe and FeSn, at 1.7 and 2.6 times the measured."}, "notes": ["BoltzTraP2 interpolated the bands from 385 irreducible k-points. The sums over the Fermi surface are at 300 K, without spin–orbit coupling. The plasma frequency is Drude's, unscreened. All electrons are taken to have one mean free path λ, which isn't calculated. Correlations that make electrons heavier are left out.", "These are the figures of the magnetic order that is given, and can change much with that order.", "The remaining notes are on the crystal's structure and ground state.", "r²SCAN can give a metal moments that are too large, or that the real one lacks, and can choose the wrong order."], "caution": "The crystal's structure or ground state is in some doubt; see the notes after the results.", "structure": {"cell": {"a": 10.505}, "sites": [["Cu", "6c", 0.25, 0.5, 0], ["Cu", "8e", 0.251, 0.251, 0.251], ["Cu", "12f", 0.2557, 0, 0], ["Cr", "2a", 0, 0, 0], ["Ge", "6d", 0.25, 0, 0.5], ["S", "8e", 0.3795, 0.3795, 0.3795], ["S", "24i", 0.1226, 0.3734, 0.6287]], "relaxed_in": "r²SCAN", "starting_structure": "a measured one from the Crystallography Open Database"}, "values": {"plasma_frequency_eV": 1.18, "rms_fermi_velocity_1e5_m_per_s": 1.73, "resistivity_times_mean_free_path_1e-16_ohm_m2": 75.2, "spin_polarisation_of_current_percent": -76}, "ground_state": {"method": "r²SCAN", "program": "dft", "energy_above_hull_meV_per_atom": 1, "magnetic_order": "ferromagnetic", "kind_of_order_is_decided_in_this_method": false}, "notes_on_the_results": {"notes": ["The mean plasma frequency is 0.40 eV for the majority spin and 1.11 eV for the minority spin, which add in squares. In these sums the two spins have 0.17 and 0.14 states per eV and atom, with root-mean-square velocities of 0.81 and 2.38 × 10⁵ m/s. With one relaxation time, the current's spin polarisation is 76%, in favour of the minority spin.", "The remaining notes are on the crystal's structure and ground state.", "The magnetic order is undecided, since the lowest states are too close to rank with confidence."]}, "run_times": {"this_property": ["r²SCAN single point with band energies, 21 runs (66 atoms, 5×5×5 k-mesh, spin-polarised): from 1.9 min (bands at 10 k-points) to 16 min (bands at 108 k-points) on 16 vCPUs, summing to 3.3 h.", "BoltzTraP2, band interpolation and Boltzmann transport, 5 runs (66 atoms): from 3 s (36 bands, 70 irreducible k-points) to 17 s (36 bands, 385 irreducible k-points) on 4 vCPUs (AMD EPYC), summing to 36 s.", "Together these used 52 vCPU-hours."]}}